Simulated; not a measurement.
{"formula": "CaSi2", "space_group": "R-3m", "property": "Seebeck coefficient against doping and temperature", "of": {"carriers": "electrons"}, "method": {"name": "Boltzmann equation at a constant relaxation time, on r²SCAN's bands with spin–orbit coupling", "program": "The DFT code and BoltzTraP2 26.3.1", "known_error": "In our tests on six undoped semimetals at 300 K, it had the wrong sign in four, and missed the measured coefficients by 9 to 177 μV/K. In later tests with the DFT code on ScAs and WSi₂, whose bands overlap by over 1 eV, it had the right signs, and missed their small coefficients by up to 7 μV/K. Our only test on a doped crystal whose bands overlap by over 0.1 eV in r²SCAN was Cu₃SbSe₄, which is really a semiconductor, and there it missed measured coefficients by up to 340 μV/K."}, "notes": ["Each mass is that of one parabolic band with as many electrons and the same conductivity or Seebeck coefficient. Those are of the electrons alone, and count the undoped crystal's own among them.", "The values without an axis are for grains of all orientations side by side.", "While one sign of carrier conducts, the coefficient depends on how the relaxation time changes with energy, and not on its length. The second set of values has scattering in proportion to the density of states, which in doped crystals missed measurements by more, nearly always falling short, and sometimes had the wrong sign. Among undoped semimetals it had the measured sign in CoSi, NbP, NbAs, TaAs and ScAs, but on r²SCAN's bands not in Fe₂VAl.", "Doping only moves the Fermi level in the static crystal's bands, which is crude at 10²¹ per cm³. Phonon drag and polarons are left out, and whether the crystal can be so doped or so heated isn't calculated."], "caution": "Some of these results are doubtful; see the notes after them.", "structure": {"cell": {"a": 3.837, "c": 15.823}, "sites": [["Ca", "3a", 0, 0, 0], ["Si", "6c", 0, 0, 0.197]], "relaxed_in": "r²SCAN", "starting_structure": "a calculated one from the Materials Project"}, "values": {"net_doping_per_cm3": [1e+18, 1e+19, 1e+20, 1e+21], "seebeck_coefficient_microvolt_per_K": {"300 K": [-36, -36, -37, -34], "600 K": [-53, -53, -55, -59], "900 K": [-61, -61, -64, -73]}, "seebeck_coefficient_with_scattering_by_density_of_states_microvolt_per_K": {"300 K": [35, 34, 27, -12], "600 K": [70, 70, 67, 21], "900 K": [70, 70, 70, 48]}, "seebeck_coefficient_by_axis_microvolt_per_K": {"a": {"300 K": [-62, -62, -62, -48], "600 K": [-94, -94, -94, -83], "900 K": [-110, -110, -111, -105]}, "c": {"300 K": [-8, -8, -8, -11], "600 K": [-9, -10, -11, -18], "900 K": [-7, -7, -9, -19]}}, "conductivity_over_relaxation_time_1e18_per_ohm_m_s": {"300 K": [89, 90, 93, 130], "600 K": [92, 92, 96, 130], "900 K": [96, 96, 99, 130]}, "conductivity_over_relaxation_time_by_axis_1e18_per_ohm_m_s": {"a": {"300 K": [69, 69, 74, 130], "600 K": [72, 72, 77, 120], "900 K": [75, 76, 80, 120]}, "c": {"300 K": [130, 130, 130, 140], "600 K": [130, 130, 130, 150], "900 K": [140, 140, 140, 150]}}, "undoped_seebeck_coefficient_microvolt_per_K": {"300 K": -35, "600 K": -53, "900 K": -61}, "undoped_seebeck_coefficient_with_scattering_by_density_of_states_microvolt_per_K": {"300 K": 35, "600 K": 70, "900 K": 70}, "undoped_seebeck_coefficient_by_axis_microvolt_per_K": {"a": {"300 K": -62, "600 K": -94, "900 K": -110}, "c": {"300 K": -8, "600 K": -9, "900 K": -7}}, "undoped_conductivity_over_relaxation_time_1e18_per_ohm_m_s": {"300 K": 89, "600 K": 92, "900 K": 96}, "undoped_conductivity_over_relaxation_time_by_axis_1e18_per_ohm_m_s": {"a": {"300 K": 69, "600 K": 72, "900 K": 75}, "c": {"300 K": 130, "600 K": 130, "900 K": 140}}, "undoped_carriers_of_each_sign_per_cm3": {"300 K": 6.3e+20, "600 K": 6.7e+20, "900 K": 7.3e+20}, "fermi_level_above_the_conduction_band_bottom_eV": {"300 K": [0.12, 0.12, 0.13, 0.2], "600 K": [0.1, 0.1, 0.11, 0.19], "900 K": [0.07, 0.07, 0.08, 0.17]}, "conductivity_mass_in_electron_masses": {"300 K": [0.49, 0.49, 0.49, 0.5], "600 K": [0.5, 0.5, 0.51, 0.52], "900 K": [0.53, 0.53, 0.53, 0.55]}, "seebeck_mass_in_electron_masses": {"300 K": [2.8, 2.8, 2.8, 2.7], "600 K": [2.6, 2.6, 2.6, 2.6], "900 K": [2.5, 2.5, 2.5, 2.5]}, "highest_power_factor_over_relaxation_time_1e10_W_per_m_K2_s": {"300 K": 16, "600 K": 45, "900 K": 70}, "doping_at_that_power_factor_per_cm3": {"300 K": 8e+20, "600 K": 1e+21, "900 K": 1e+21}, "seebeck_coefficient_at_that_power_factor_microvolt_per_K": {"300 K": -36, "600 K": -59, "900 K": -73}, "overlap_of_these_bands_eV": 0.87}, "ground_state": {"method": "r²SCAN", "program": "dft", "energy_above_hull_meV_per_atom": 0, "magnetic_order": "none"}, "notes_on_the_results": {"notes": ["The undoped crystal's own electrons and holes change the coefficient by 10 μV/K or more up to 10²¹ per cm³ at 300 K, up to 10²¹ at 600 K and up to 10²¹ at 900 K, and the second set's often at heavier doping and lower temperature too. Those values hang on the overlap, and on giving electrons and holes the same relaxation time. r²SCAN can close a real gap.", "The bands have an overlap of 0.87 eV, against an overlap of 0.86 eV without spin–orbit coupling. A narrow gap or an overlap can change much with the method, and these results with it.", "Within 0.3 eV of their bottom, the conduction bands have minima at a point near k = (0.42, 0, 0.08) (6 valleys). Here k is in the reciprocal axes of the conventional cell. Valleys with a barrier of under 15 meV between them count as one.", "BoltzTraP2 interpolated the bands from 585 k-points that symmetry leaves distinct, and misses further points in and around the overlap by about 2 meV.", "If the real crystal has a gap, even HSE06 may leave it too narrow or closed, since the structure was relaxed without one, which can move the bonds that set it.", "The undoped values hang on the overlap, and the coefficient above all on the assumption that electrons and holes have the same relaxation time. At 300, 600 and 900 K the two sets disagree even in its sign, so the bands alone don't settle it.", "The highest power factor is sought among the dopings of 10¹⁷ to 10²¹ per cm³ that give the coefficient the carriers' own sign, and leave the Fermi level within 0.5 eV of the overlap. At 600 and 900 K it is still rising at one of those limits. At 300, 600 and 900 K its coefficient is under 100 μV/K in size, so the carriers' own conduction of heat would leave a poor thermoelectric."]}, "run_times": {"this_property": ["r²SCAN+SOC single point with band energies, 3 runs (3 atoms, 864 k-points): from 9 s (bands at 72 k-points) to 12 s (bands at 258 k-points) on 16 vCPUs (AMD EPYC), summing to 33 s.", "BoltzTraP2, band interpolation and Boltzmann transport (3 atoms, 6 bands, 585 irreducible k-points): 10 s on 4 vCPUs (AMD EPYC).", "BoltzTraP2, band interpolation and search for valleys (3 atoms, 6 bands, 585 irreducible k-points): 8 s on 4 vCPUs (AMD EPYC).", "Together these used 10 vCPU-minutes."]}}